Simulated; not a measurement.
{"material": "ErSi on AlN(000-1)", "family": "contacts to nitride semiconductors", "design": {"semiconductor": "AlN", "face": "(000-1)", "contact": "ErSi"}, "name": "ErSi on AlN(000-1)", "semiconductor": "AlN", "semiconductor_face": "(000-1)", "contact": "ErSi", "contact_structure": "CrB type", "contact_space_group": "Cmcm", "spin": "none, so any magnetic order is left out", "terminating_element": null, "segregated_element": null, "method": "Periodic cells of alternating semiconductor and contact, each with two interfaces and its own orientation of the contact, which takes the strain. The learned potential PET-MAD chose each cell's endings and arrangement. Our DFT code then relaxed all but the semiconductor's middle in r²SCAN (PAW, 480 eV). A barrier joins r²SCAN's Fermi level to the bulk's HSE06 band edges through the electrostatic potential in that middle, with spin–orbit coupling in the valence edge. It is the named face's, and the interface energy is the mean of that face's and the opposite one's. The interface energy is against the bulk semiconductor and the strained contact, whose strain energy is the learned potential's, at the chemical potentials given, which are in the middle of any range that is left free, and against the pure element for any added atoms. That with no reservoir has each cell at the potentials that favour it least, of those that the two crystals allow. A relaxation has settled once its forces are under 0.12 eV/Å and the next step promises under 0.03 eV, or once they are under 0.35 eV/Å and two steps have gained under 0.03 eV.", "check_against_measurements": {"summary": "This method failed its comparison with measurements on such contacts. Against published electron barriers of 13 contacts on GaN and AlN, it was 1.16 eV off (root mean square), though studies of n-type and p-type layers differ by more than that among themselves. Within one study, the difference between two contacts was 1.00 eV off, which is worse than the 0.42 eV of predicting none. AlGaN₂, BN, most compounds and interface energies are unchecked. That comparison came before the search was made to favour stoichiometric faces, and a rerun of most of its cases was still worse than predicting none. The calculated gaps of GaN and AlN are 3.15 and 5.61 eV, against a measured 3.43 (Liu et al., MRS Proceedings) and 6.02 (Physical Review B 82, 075208, 2010). So these values are this method's, and aren't known to be a real contact's.", "properties": {}}, "known_limit": "Where our DFT code holds a lanthanide's 4f shell in the core, it uses pslibrary's PAW files with an added f projector. That projector was set by agreement with VASP, so a repeat in VASP isn't wholly independent.", "notes": ["on this polar face the barrier is rough, as the potential's slope in the semiconductor's middle is followed in a straight line to the face", "the 4f electrons of Er are held in the core, as for a trivalent atom", "every interface is clean and at 0 K; the search lets the outer 3 to 4 Å of each crystal mix, which for a reactive metal can take up most or all of the contact, as that may be only 11 Å thick", "the search is short and can miss the lowest arrangement, and the barriers have no image lowering or band bending", "the k-mesh is shifted to leave out the zone's centre, so states at a band's very edge aren't sampled; a negative barrier means that the Fermi level lies in the band, and its size is rough", "VASP supplied the band edges' small steps from the k-mesh to the true extrema, and the spin–orbit shift", "the learned potential was given Y in place of Er", "in choosing the cells, any more or less N than a stoichiometric face has was priced at whichever end of the semiconductor's range of chemical potentials favours it least", "the search could add or remove outer atoms, so the element that meets the contact needn't be the one that usually ends this face"], "electron_barrier_eV": 2.45, "hole_barrier_eV": 3.16, "hse06_band_gap_eV": 5.61, "interface_energy_J_per_m2": 1.95, "interface_energy_with_no_reservoir_J_per_m2": 2.17, "values_are": "means over the cells", "cells_without_a_result": 0, "barrier_standard_error_eV": 0.14, "barrier_standard_error_is": "from these cells' scatter", "chemical_potentials_against_the_elements_eV": {"Al": -1.63, "N": -1.63, "Er": -0.9, "Si": -0.9}, "cells": [{"contact_face": "(001)", "contact_strains_percent": [3.5, -1.9], "area_angstrom2": 66.8, "formula": "Al72Er25N72Si22", "electron_barrier_eV": 2.07, "hole_barrier_eV": 3.54, "interface_energy_J_per_m2": 2.19, "rough_electron_barrier_at_the_opposite_face_eV": 1.92, "k_mesh": [4, 4, 1], "largest_force_eV_per_angstrom": 0.07, "relaxation_settled": true, "thickest_mixed_layer_angstrom": 0.0, "contact_atoms": 47, "contact_atoms_over_3.6_angstrom_from_the_semiconductors": 36, "structure_from_the_learned_potential": {"lattice_angstrom": [[7.765, 2.69, 0.0], [-1.553, 8.069, 0.0], [3.884, -0.516, 38.665]], "species": ["Si", "Si", "Er", "Er", "Er", "Si", "Er", "Er", "Er", "Si", "Si", "Si", "Al", "Al", "Al", "Al", "Al", "Al", "Al", "Al", "N", "N", "N", "N", "N", "N", "N", "N", "Al", "Al", "Al", "Al", "Al", "Al", "Al", "Al", "N", "N", "N", "N", "N", "N", "N", "N", "Al", "Al", "Al", "Al", "Al", "Al", "Al", "Al", "N", "N", "N", "N", "N", "N", "N", "N", "Al", "Al", "Al", "Al", "Al", "Al", "Al", "Al", "N", "N", "N", "N", "N", "N", "N", "N", "Al", "Al", "Al", "Al", "Al", "Al", "Al", "Al", "N", "N", "N", "N", "N", "N", "N", "N", "Al", "Al", "Al", "Al", "Al", "Al", "Al", "Al", "N", "N", "N", "N", "N", "N", "N", "N", "Al", "Al", "Al", "Al", "Al", "Al", "Al", "Al", "N", "N", "N", "N", "N", "N", "N", "N", "Al", "Al", "Al", "Al", "Al", "Al", "Al", "Al", "N", "N", "N", "N", "N", "N", "N", "N", "Al", "Al", "Al", "Al", "Al", "Al", "Al", "Al", "N", "N", "N", "N", "N", "N", "N", "N", "Er", "Er", "Er", "Si", "Er", "Si", "Si", "Si", "Er", "Er", "Er", "Er", "Er", "Er", "Si", "Si", "Si", "Si", "Si", "Si", "Er", "Er", "Er", "Er", "Er", "Er", "Si", "Si", "Si", "Si", "Si", "Si", "Er", "Er", "Er"], "cartesian_positions_angstrom": [[3.58, 5.692, -14.638], [1.524, 2.13, -14.639], [2.638, 8.673, -14.551], [6.234, 4.141, -14.55], [0.529, 5.078, -14.542], [5.696, 9.268, -14.534], [5.277, 6.973, -12.792], [-0.294, 8.087, -12.792], [3.166, 3.556, -12.764], [0.201, 2.882, -12.595], [2.262, 6.457, -12.589], [4.571, 9.911, -12.375], [1.469, 2.654, -10.317], [3.095, 5.472, -10.314], [-0.01, 5.385, -10.238], [6.29, 5.384, -10.252], [1.588, 7.997, -10.252], [4.725, 2.651, -10.215], [6.094, 10.694, -10.168], [4.656, 8.202, -10.163], [3.104, 3.588, -9.914], [1.525, 0.828, -9.791], [4.704, 6.334, -9.789], [1.544, 6.243, -9.6], [0.024, 3.61, -9.602], [6.194, 3.632, -9.596], [3.057, 8.958, -9.595], [6.238, 8.951, -9.534], [3.104, 3.587, -7.81], [1.55, 0.876, -7.773], [4.675, 6.29, -7.772], [1.549, 6.264, -7.709], [0.008, 3.596, -7.71], [6.206, 3.606, -7.694], [3.084, 8.962, -7.694], [6.227, 8.957, -7.655], [1.575, 2.675, -7.23], [3.131, 5.366, -7.229], [4.639, 2.702, -7.198], [1.532, 8.062, -7.172], [6.208, 5.4, -7.172], [0.001, 0.013, -7.17], [4.647, 8.063, -7.17], [0.014, 5.371, -7.124], [0.009, 5.374, -5.229], [1.546, 8.068, -5.253], [0.002, 0.007, -5.248], [1.564, 2.683, -5.277], [3.116, 5.374, -5.276], [4.654, 8.064, -5.248], [4.648, 2.696, -5.263], [6.21, 5.387, -5.253], [6.21, 8.967, -4.695], [1.552, 0.9, -4.691], [6.205, 3.587, -4.702], [0.01, 3.573, -4.696], [1.568, 6.274, -4.696], [3.102, 8.97, -4.702], [3.101, 3.589, -4.699], [4.655, 6.274, -4.691], [6.212, 8.966, -2.781], [1.553, 0.897, -2.781], [6.212, 3.586, -2.781], [0.0, 3.586, -2.781], [1.553, 6.276, -2.781], [3.106, 8.966, -2.781], [3.106, 3.586, -2.781], [4.659, 6.276, -2.781], [0.0, 5.38, -2.193], [1.553, 8.069, -2.193], [0.0, 0.0, -2.193], [1.553, 2.69, -2.193], [3.106, 5.38, -2.193], [4.659, 8.069, -2.193], [4.659, 2.69, -2.193], [6.212, 5.38, -2.193], [0.0, 5.38, -0.294], [1.553, 8.069, -0.294], [0.0, 0.0, -0.294], [1.553, 2.69, -0.294], [3.106, 5.38, -0.294], [4.659, 8.069, -0.294], [4.659, 2.69, -0.294], [6.212, 5.38, -0.294], [6.212, 8.966, 0.294], [1.553, 0.897, 0.294], [6.212, 3.586, 0.294], [0.0, 3.586, 0.294], [1.553, 6.276, 0.294], [3.106, 8.966, 0.294], [3.106, 3.586, 0.294], [4.659, 6.276, 0.294], [6.212, 8.966, 2.193], [1.553, 0.897, 2.193], [6.212, 3.586, 2.193], [0.0, 3.586, 2.193], [1.553, 6.276, 2.193], [3.106, 8.966, 2.193], [3.106, 3.586, 2.193], [4.659, 6.276, 2.193], [0.0, 5.38, 2.781], [1.553, 8.069, 2.781], [0.0, 0.0, 2.781], [1.553, 2.69, 2.781], [3.106, 5.38, 2.781], [4.659, 8.069, 2.781], [4.659, 2.69, 2.781], [6.212, 5.38, 2.781], [-0.005, 5.38, 4.669], [1.554, 8.073, 4.671], [0.001, -0.003, 4.67], [1.558, 2.691, 4.668], [3.109, 5.378, 4.664], [4.658, 8.072, 4.674], [4.663, 2.688, 4.671], [6.213, 5.379, 4.672], [6.209, 8.966, 5.3], [1.548, 0.899, 5.284], [6.216, 3.584, 5.283], [0.004, 3.585, 5.277], [1.553, 6.274, 5.264], [3.105, 8.967, 5.292], [3.112, 3.587, 5.285], [4.656, 6.277, 5.28], [1.549, 6.267, 7.129], [0.01, 3.584, 7.152], [4.65, 6.29, 7.159], [1.538, 0.9, 7.163], [6.221, 3.583, 7.163], [3.128, 3.588, 7.165], [3.111, 8.967, 7.179], [6.197, 8.961, 7.194], [6.21, 5.384, 7.75], [1.533, 8.054, 7.752], [0.012, 5.375, 7.773], [1.572, 2.698, 7.784], [3.094, 5.385, 7.785], [4.68, 2.696, 7.8], [4.644, 8.061, 7.814], [7.766, 2.692, 7.823], [1.521, 8.053, 9.592], [6.168, 5.426, 9.596], [-0.003, 5.353, 9.634], [1.644, 2.762, 9.647], [3.108, 5.393, 9.655], [4.717, 2.682, 9.687], [6.219, 10.696, 9.71], [4.592, 8.046, 9.729], [3.026, 8.967, 10.282], [6.205, 8.908, 10.28], [-0.015, 3.564, 10.308], [3.193, 3.602, 10.35], [4.653, 6.238, 10.351], [1.529, 6.274, 10.344], [1.555, 0.951, 10.371], [6.252, 3.656, 10.402], [-0.005, 1.933, 11.864], [1.686, 9.179, 12.164], [4.364, 4.615, 12.196], [1.736, 6.118, 12.256], [6.503, 7.953, 12.327], [0.343, 7.081, 13.991], [6.238, 5.82, 14.218], [4.106, 2.472, 14.435], [1.442, 4.002, 14.435], [3.449, 7.472, 14.495], [7.007, 2.892, 14.531], [2.351, 0.945, 16.251], [6.526, 8.141, 16.205], [4.442, 4.591, 16.347], [-0.27, 2.482, 16.3], [3.814, 9.658, 16.394], [1.812, 6.072, 16.386], [6.117, 5.996, 18.258], [4.006, 2.398, 18.281], [0.4, 6.873, 18.25], [3.444, 7.506, 18.276], [1.368, 3.923, 18.263], [7.078, 3.029, 18.252], [2.34, 0.962, 20.204], [6.493, 8.152, 20.199], [4.422, 4.566, 20.206], [-0.306, 2.513, 20.205], [3.827, 9.682, 20.204], [1.762, 6.09, 20.214], [6.091, 5.994, 22.137], [4.011, 2.394, 22.137], [0.402, 6.874, 22.149], [3.45, 7.504, 22.149], [1.385, 3.923, 22.15], [7.075, 3.024, 22.134]]}, "structure_relaxed_in_r2scan": {"lattice_angstrom": [[7.765, 2.69, 0.0], [-1.553, 8.069, 0.0], [3.814, -0.452, 38.307]], "species": ["Si", "Si", "Er", "Er", "Er", "Si", "Er", "Er", "Er", "Si", "Si", "Si", "Al", "Al", "Al", "Al", "Al", "Al", "Al", "Al", "N", "N", "N", "N", "N", "N", "N", "N", "Al", "Al", "Al", "Al", "Al", "Al", "Al", "Al", "N", "N", "N", "N", "N", "N", "N", "N", "Al", "Al", "Al", "Al", "Al", "Al", "Al", "Al", "N", "N", "N", "N", "N", "N", "N", "N", "Al", "Al", "Al", "Al", "Al", "Al", "Al", "Al", "N", "N", "N", "N", "N", "N", "N", "N", "Al", "Al", "Al", "Al", "Al", "Al", "Al", "Al", "N", "N", "N", "N", "N", "N", "N", "N", "Al", "Al", "Al", "Al", "Al", "Al", "Al", "Al", "N", "N", "N", "N", "N", "N", "N", "N", "Al", "Al", "Al", "Al", "Al", "Al", "Al", "Al", "N", "N", "N", "N", "N", "N", "N", "N", "Al", "Al", "Al", "Al", "Al", "Al", "Al", "Al", "N", "N", "N", "N", "N", "N", "N", "N", "Al", "Al", "Al", "Al", "Al", "Al", "Al", "Al", "N", "N", "N", "N", "N", "N", "N", "N", "Er", "Er", "Er", "Si", "Er", "Si", "Si", "Si", "Er", "Er", "Er", "Er", "Er", "Er", "Si", "Si", "Si", "Si", "Si", "Si", "Er", "Er", "Er", "Er", "Er", "Er", "Si", "Si", "Si", "Si", "Si", "Si", "Er", "Er", "Er"], "cartesian_positions_angstrom": [[3.676, 5.616, -14.549], [1.616, 2.07, -14.549], [2.705, 8.593, -14.428], [6.321, 4.111, -14.434], [0.61, 5.02, -14.413], [5.772, 9.213, -14.475], [5.354, 6.979, -12.779], [-0.265, 8.005, -12.779], [3.24, 3.498, -12.725], [0.328, 2.797, -12.598], [2.398, 6.372, -12.604], [4.586, 9.905, -12.382], [1.463, 2.641, -10.34], [3.102, 5.478, -10.34], [-0.03, 5.397, -10.347], [6.253, 5.351, -10.308], [1.597, 8.052, -10.31], [4.735, 2.65, -10.259], [6.094, 10.709, -10.193], [4.647, 8.198, -10.194], [3.103, 3.586, -9.886], [1.518, 0.836, -9.743], [4.693, 6.337, -9.748], [1.536, 6.271, -9.647], [-0.003, 3.606, -9.644], [6.19, 3.619, -9.58], [3.069, 8.971, -9.584], [6.222, 8.962, -9.552], [3.103, 3.588, -7.851], [1.546, 0.875, -7.794], [4.674, 6.294, -7.796], [1.541, 6.272, -7.766], [-0.002, 3.6, -7.764], [6.205, 3.606, -7.708], [3.086, 8.964, -7.711], [6.224, 8.96, -7.69], [1.567, 2.683, -7.224], [3.12, 5.371, -7.226], [4.635, 2.704, -7.18], [1.533, 8.062, -7.16], [6.208, 5.402, -7.16], [-0.002, 0.011, -7.149], [4.648, 8.067, -7.151], [0.013, 5.374, -7.133], [0.008, 5.375, -5.252], [1.544, 8.067, -5.265], [0.001, 0.007, -5.256], [1.559, 2.688, -5.296], [3.111, 5.376, -5.296], [4.654, 8.066, -5.257], [4.645, 2.698, -5.273], [6.209, 5.39, -5.265], [6.212, 8.966, -4.678], [1.552, 0.903, -4.679], [6.204, 3.59, -4.685], [0.007, 3.579, -4.682], [1.564, 6.274, -4.682], [3.1, 8.971, -4.685], [3.098, 3.592, -4.688], [4.653, 6.274, -4.679], [6.212, 8.966, -2.781], [1.553, 0.897, -2.781], [6.212, 3.586, -2.781], [0.0, 3.586, -2.781], [1.553, 6.276, -2.781], [3.106, 8.966, -2.781], [3.106, 3.586, -2.781], [4.659, 6.276, -2.781], [0.0, 5.38, -2.193], [1.553, 8.069, -2.193], [0.0, 0.0, -2.193], [1.553, 2.69, -2.193], [3.106, 5.38, -2.193], [4.659, 8.069, -2.193], [4.659, 2.69, -2.193], [6.212, 5.38, -2.193], [0.0, 5.38, -0.294], [1.553, 8.069, -0.294], [0.0, 0.0, -0.294], [1.553, 2.69, -0.294], [3.106, 5.38, -0.294], [4.659, 8.069, -0.294], [4.659, 2.69, -0.294], [6.212, 5.38, -0.294], [6.212, 8.966, 0.294], [1.553, 0.897, 0.294], [6.212, 3.586, 0.294], [0.0, 3.586, 0.294], [1.553, 6.276, 0.294], [3.106, 8.966, 0.294], [3.106, 3.586, 0.294], [4.659, 6.276, 0.294], [6.212, 8.966, 2.193], [1.553, 0.897, 2.193], [6.212, 3.586, 2.193], [0.0, 3.586, 2.193], [1.553, 6.276, 2.193], [3.106, 8.966, 2.193], [3.106, 3.586, 2.193], [4.659, 6.276, 2.193], [0.0, 5.38, 2.781], [1.553, 8.069, 2.781], [0.0, 0.0, 2.781], [1.553, 2.69, 2.781], [3.106, 5.38, 2.781], [4.659, 8.069, 2.781], [4.659, 2.69, 2.781], [6.212, 5.38, 2.781], [-0.008, 5.38, 4.682], [1.553, 8.072, 4.683], [0.001, -0.006, 4.681], [1.557, 2.691, 4.682], [3.109, 5.378, 4.677], [4.658, 8.072, 4.687], [4.664, 2.686, 4.684], [6.213, 5.378, 4.686], [6.209, 8.966, 5.293], [1.548, 0.898, 5.271], [6.219, 3.582, 5.271], [0.004, 3.587, 5.268], [1.551, 6.273, 5.251], [3.104, 8.965, 5.28], [3.114, 3.586, 5.271], [4.658, 6.278, 5.267], [1.544, 6.265, 7.136], [0.012, 3.584, 7.167], [4.65, 6.289, 7.169], [1.536, 0.899, 7.17], [6.225, 3.579, 7.172], [3.134, 3.588, 7.174], [3.114, 8.965, 7.192], [6.198, 8.96, 7.214], [6.211, 5.38, 7.718], [1.531, 8.054, 7.721], [0.009, 5.374, 7.758], [1.576, 2.694, 7.753], [3.091, 5.388, 7.745], [4.686, 2.691, 7.77], [4.646, 8.059, 7.795], [7.768, 2.692, 7.812], [1.524, 8.051, 9.581], [6.166, 5.414, 9.593], [-0.007, 5.348, 9.65], [1.655, 2.758, 9.642], [3.11, 5.395, 9.642], [4.716, 2.675, 9.693], [6.214, 10.708, 9.739], [4.59, 8.037, 9.755], [3.018, 8.958, 10.244], [6.201, 8.909, 10.26], [-0.003, 3.555, 10.239], [3.2, 3.616, 10.266], [4.651, 6.227, 10.295], [1.529, 6.275, 10.301], [1.565, 0.956, 10.342], [6.246, 3.657, 10.371], [0.003, 2.01, 11.861], [1.632, 9.044, 12.169], [4.314, 4.555, 12.192], [1.76, 6.078, 12.237], [6.508, 8.119, 12.386], [0.356, 7.054, 14.072], [6.267, 5.838, 14.118], [4.069, 2.458, 14.334], [1.441, 3.987, 14.328], [3.469, 7.495, 14.395], [7.022, 2.896, 14.449], [2.37, 0.968, 16.133], [6.526, 8.143, 16.11], [4.459, 4.573, 16.192], [-0.266, 2.483, 16.154], [3.83, 9.666, 16.269], [1.85, 6.068, 16.192], [6.07, 6.03, 18.105], [3.986, 2.417, 18.128], [0.378, 6.904, 18.085], [3.423, 7.514, 18.098], [1.344, 3.959, 18.08], [7.07, 3.044, 18.083], [2.352, 0.965, 20.015], [6.506, 8.158, 20.004], [4.441, 4.564, 19.995], [-0.294, 2.514, 20.003], [3.831, 9.689, 20.012], [1.745, 6.105, 20.018], [6.073, 6.009, 21.903], [4.0, 2.423, 21.9], [0.376, 6.897, 21.935], [3.438, 7.52, 21.921], [1.37, 3.94, 21.913], [7.067, 3.042, 21.893]]}}, {"contact_face": "(111)", "contact_strains_percent": [0.4, -4.7], "area_angstrom2": 58.5, "formula": "Al63Er20N63Si18", "electron_barrier_eV": 2.7, "hole_barrier_eV": 2.91, "interface_energy_J_per_m2": 1.86, "rough_electron_barrier_at_the_opposite_face_eV": 1.81, "k_mesh": [6, 4, 1], "largest_force_eV_per_angstrom": 0.077, "relaxation_settled": true, "thickest_mixed_layer_angstrom": 0.0, "contact_atoms": 38, "contact_atoms_over_3.6_angstrom_from_the_semiconductors": 24, "structure_from_the_learned_potential": {"lattice_angstrom": [[4.659, 2.69, 0.0], [-7.765, 8.069, 0.0], [0.352, -0.818, 36.654]], "species": ["Er", "Er", "Si", "Si", "Si", "Er", "Er", "Si", "Er", "Er", "Si", "Si", "Al", "Al", "Al", "Al", "Al", "Al", "Al", "N", "N", "N", "N", "N", "N", "N", "Al", "Al", "Al", "Al", "Al", "Al", "Al", "N", "N", "N", "N", "N", "N", "N", "Al", "Al", "Al", "Al", "Al", "Al", "Al", "N", "N", "N", "N", "N", "N", "N", "Al", "Al", "Al", "Al", "Al", "Al", "Al", "N", "N", "N", "N", "N", "N", "N", "Al", "Al", "Al", "Al", "Al", "Al", "Al", "N", "N", "N", "N", "N", "N", "N", "Al", "Al", "Al", "Al", "Al", "Al", "Al", "N", "N", "N", "N", "N", "N", "N", "Al", "Al", "Al", "Al", "Al", "Al", "Al", "N", "N", "N", "N", "N", "N", "N", "Al", "Al", "Al", "Al", "Al", "Al", "Al", "N", "N", "N", "N", "N", "N", "N", "Al", "Al", "Al", "Al", "Al", "Al", "Al", "N", "N", "N", "N", "N", "N", "N", "Er", "Er", "Er", "Er", "Si", "Si", "Si", "Si", "Er", "Er", "Er", "Er", "Si", "Si", "Si", "Si", "Er", "Er", "Er", "Er", "Si", "Si", "Si", "Si", "Er", "Er"], "cartesian_positions_angstrom": [[-0.356, 0.889, -15.476], [-1.896, 6.259, -15.427], [-1.738, 3.448, -15.357], [-3.348, 8.757, -15.356], [-4.097, 7.246, -13.433], [2.319, 1.676, -13.418], [-3.866, 4.344, -13.28], [2.192, 4.461, -12.917], [-2.126, 9.211, -12.854], [-0.464, 3.818, -12.791], [-0.272, 0.938, -12.587], [-1.873, 6.354, -12.346], [1.533, 2.71, -10.364], [-4.65, 8.053, -10.308], [-0.038, 5.452, -10.253], [-1.635, 2.618, -10.206], [-0.025, 0.06, -10.232], [-3.017, 5.405, -10.185], [-1.495, 7.948, -10.157], [-0.059, 3.59, -9.804], [-3.061, 8.961, -9.804], [-4.629, 6.272, -9.703], [1.582, 0.911, -9.699], [-3.124, 3.6, -9.656], [3.053, 3.558, -9.613], [-1.523, 6.249, -9.457], [-0.01, 3.586, -7.779], [-3.093, 8.97, -7.773], [1.564, 0.907, -7.766], [-4.649, 6.282, -7.735], [-3.116, 3.588, -7.716], [3.086, 3.577, -7.718], [-1.544, 6.265, -7.61], [-4.642, 8.08, -7.212], [-7.756, 8.065, -7.215], [-1.552, 2.693, -7.196], [1.528, 2.687, -7.19], [-1.55, 8.095, -7.174], [0.021, 5.35, -7.148], [-3.126, 5.372, -7.143], [-4.654, 8.076, -5.27], [-3.116, 5.375, -5.236], [-1.554, 8.086, -5.25], [-1.548, 2.69, -5.264], [0.013, 5.363, -5.24], [0.004, -0.001, -5.275], [1.545, 2.686, -5.266], [1.554, 0.893, -4.704], [-4.661, 6.286, -4.689], [-3.109, 8.971, -4.695], [-3.101, 3.581, -4.685], [-1.55, 6.279, -4.705], [3.105, 3.582, -4.71], [-0.001, 3.576, -4.682], [1.553, 0.897, -2.781], [-4.659, 6.276, -2.781], [-3.106, 8.966, -2.781], [-3.106, 3.586, -2.781], [-1.553, 6.276, -2.781], [3.106, 3.586, -2.781], [0.0, 3.586, -2.781], [-4.659, 8.069, -2.193], [-3.106, 5.38, -2.193], [-1.553, 8.069, -2.193], [-1.553, 2.69, -2.193], [0.0, 5.38, -2.193], [0.0, 0.0, -2.193], [1.553, 2.69, -2.193], [-4.659, 8.069, -0.294], [-3.106, 5.38, -0.294], [-1.553, 8.069, -0.294], [-1.553, 2.69, -0.294], [0.0, 5.38, -0.294], [0.0, 0.0, -0.294], [1.553, 2.69, -0.294], [1.553, 0.897, 0.294], [-4.659, 6.276, 0.294], [-3.106, 8.966, 0.294], [-3.106, 3.586, 0.294], [-1.553, 6.276, 0.294], [3.106, 3.586, 0.294], [0.0, 3.586, 0.294], [1.553, 0.897, 2.193], [-4.659, 6.276, 2.193], [-3.106, 8.966, 2.193], [-3.106, 3.586, 2.193], [-1.553, 6.276, 2.193], [3.106, 3.586, 2.193], [0.0, 3.586, 2.193], [-4.659, 8.069, 2.781], [-3.106, 5.38, 2.781], [-1.553, 8.069, 2.781], [-1.553, 2.69, 2.781], [0.0, 5.38, 2.781], [0.0, 0.0, 2.781], [1.553, 2.69, 2.781], [-4.661, 8.062, 4.673], [-3.102, 5.383, 4.688], [-1.548, 8.061, 4.671], [-1.551, 2.699, 4.668], [0.004, 5.386, 4.683], [0.0, -0.004, 4.681], [1.548, 2.691, 4.663], [1.556, 0.904, 5.271], [-4.664, 6.269, 5.287], [-3.102, 8.948, 5.26], [-3.098, 3.587, 5.295], [-1.547, 6.276, 5.306], [3.093, 3.596, 5.251], [0.002, 3.593, 5.285], [3.078, 3.6, 7.119], [-3.106, 8.921, 7.141], [1.553, 0.903, 7.158], [0.018, 3.602, 7.172], [-3.079, 3.592, 7.188], [-4.679, 6.269, 7.183], [-1.545, 6.289, 7.211], [4.618, 2.671, 7.63], [-4.668, 8.065, 7.763], [-3.114, 5.382, 7.782], [-1.506, 2.68, 7.798], [0.027, 5.39, 7.81], [1.555, 2.704, 7.8], [-1.56, 8.074, 7.844], [4.572, 2.659, 9.441], [-3.132, 5.406, 9.653], [-4.735, 8.09, 9.658], [-1.443, 2.672, 9.68], [0.101, 5.47, 9.689], [1.534, 2.623, 9.705], [-1.575, 8.076, 9.794], [1.396, 0.816, 10.141], [-2.946, 3.598, 10.313], [-1.564, 6.242, 10.317], [-3.176, 8.993, 10.312], [-4.664, 6.319, 10.369], [3.116, 3.549, 10.379], [0.074, 3.68, 10.468], [-1.515, 4.699, 12.008], [-2.919, 10.515, 12.066], [1.756, 4.217, 12.26], [-4.133, 6.971, 12.523], [0.462, 6.713, 13.106], [2.254, 1.429, 13.181], [-6.191, 7.873, 14.742], [-0.057, 5.123, 14.742], [0.108, 2.303, 14.97], [-1.436, 7.712, 14.986], [-2.749, 4.548, 15.578], [-4.226, 9.958, 15.656], [2.036, 4.383, 15.77], [-4.128, 7.09, 15.766], [1.341, 2.918, 17.583], [-4.869, 5.606, 17.566], [-6.27, 8.134, 17.745], [-0.073, 5.441, 17.753], [-1.365, 2.319, 18.385], [-2.92, 7.694, 18.375], [3.448, 2.16, 18.574], [-2.778, 4.845, 18.569], [-5.078, 8.746, 20.334], [1.156, 6.06, 20.387], [-4.935, 5.88, 20.544], [1.33, 3.223, 20.604]]}, "structure_relaxed_in_r2scan": {"lattice_angstrom": [[4.659, 2.69, 0.0], [-7.765, 8.069, 0.0], [0.296, -0.707, 36.35]], "species": ["Er", "Er", "Si", "Si", "Si", "Er", "Er", "Si", "Er", "Er", "Si", "Si", "Al", "Al", "Al", "Al", "Al", "Al", "Al", "N", "N", "N", "N", "N", "N", "N", "Al", "Al", "Al", "Al", "Al", "Al", "Al", "N", "N", "N", "N", "N", "N", "N", "Al", "Al", "Al", "Al", "Al", "Al", "Al", "N", "N", "N", "N", "N", "N", "N", "Al", "Al", "Al", "Al", "Al", "Al", "Al", "N", "N", "N", "N", "N", "N", "N", "Al", "Al", "Al", "Al", "Al", "Al", "Al", "N", "N", "N", "N", "N", "N", "N", "Al", "Al", "Al", "Al", "Al", "Al", "Al", "N", "N", "N", "N", "N", "N", "N", "Al", "Al", "Al", "Al", "Al", "Al", "Al", "N", "N", "N", "N", "N", "N", "N", "Al", "Al", "Al", "Al", "Al", "Al", "Al", "N", "N", "N", "N", "N", "N", "N", "Al", "Al", "Al", "Al", "Al", "Al", "Al", "N", "N", "N", "N", "N", "N", "N", "Er", "Er", "Er", "Er", "Si", "Si", "Si", "Si", "Er", "Er", "Er", "Er", "Si", "Si", "Si", "Si", "Er", "Er", "Er", "Er", "Si", "Si", "Si", "Si", "Er", "Er"], "cartesian_positions_angstrom": [[-0.291, 0.737, -15.378], [-1.851, 6.115, -15.349], [-1.676, 3.265, -15.177], [-3.263, 8.62, -15.264], [-4.062, 7.137, -13.363], [2.394, 1.619, -13.359], [-3.83, 4.262, -13.203], [2.268, 4.476, -13.164], [-2.112, 9.197, -12.83], [-0.372, 3.802, -12.699], [-0.191, 0.958, -12.556], [-1.888, 6.347, -12.402], [1.54, 2.655, -10.406], [-4.685, 8.084, -10.381], [-0.013, 5.467, -10.274], [-1.632, 2.614, -10.257], [-0.047, 0.058, -10.246], [-3.021, 5.422, -10.221], [-1.49, 7.961, -10.173], [-0.049, 3.589, -9.818], [-3.072, 8.957, -9.783], [-4.629, 6.292, -9.697], [1.55, 0.896, -9.657], [-3.104, 3.61, -9.649], [3.033, 3.565, -9.615], [-1.519, 6.254, -9.475], [-0.01, 3.587, -7.821], [-3.101, 8.971, -7.803], [1.555, 0.906, -7.771], [-4.649, 6.296, -7.766], [-3.109, 3.595, -7.739], [3.077, 3.584, -7.741], [-1.543, 6.27, -7.64], [-4.646, 8.085, -7.19], [-7.771, 8.066, -7.197], [-1.548, 2.7, -7.186], [1.522, 2.693, -7.177], [-1.55, 8.098, -7.169], [0.021, 5.354, -7.152], [-3.124, 5.381, -7.14], [-4.655, 8.079, -5.278], [-3.117, 5.379, -5.248], [-1.555, 8.089, -5.263], [-1.549, 2.694, -5.274], [0.011, 5.366, -5.255], [-0.002, -0.001, -5.283], [1.54, 2.691, -5.275], [1.55, 0.896, -4.693], [-4.661, 6.288, -4.678], [-3.108, 8.972, -4.682], [-3.102, 3.585, -4.678], [-1.549, 6.282, -4.695], [3.102, 3.587, -4.697], [-0.003, 3.582, -4.673], [1.553, 0.897, -2.781], [-4.659, 6.276, -2.781], [-3.106, 8.966, -2.781], [-3.106, 3.586, -2.781], [-1.553, 6.276, -2.781], [3.106, 3.586, -2.781], [0.0, 3.586, -2.781], [-4.659, 8.069, -2.193], [-3.106, 5.38, -2.193], [-1.553, 8.069, -2.193], [-1.553, 2.69, -2.193], [0.0, 5.38, -2.193], [0.0, 0.0, -2.193], [1.553, 2.69, -2.193], [-4.659, 8.069, -0.294], [-3.106, 5.38, -0.294], [-1.553, 8.069, -0.294], [-1.553, 2.69, -0.294], [0.0, 5.38, -0.294], [0.0, 0.0, -0.294], [1.553, 2.69, -0.294], [1.553, 0.897, 0.294], [-4.659, 6.276, 0.294], [-3.106, 8.966, 0.294], [-3.106, 3.586, 0.294], [-1.553, 6.276, 0.294], [3.106, 3.586, 0.294], [0.0, 3.586, 0.294], [1.553, 0.897, 2.193], [-4.659, 6.276, 2.193], [-3.106, 8.966, 2.193], [-3.106, 3.586, 2.193], [-1.553, 6.276, 2.193], [3.106, 3.586, 2.193], [0.0, 3.586, 2.193], [-4.659, 8.069, 2.781], [-3.106, 5.38, 2.781], [-1.553, 8.069, 2.781], [-1.553, 2.69, 2.781], [0.0, 5.38, 2.781], [0.0, 0.0, 2.781], [1.553, 2.69, 2.781], [-4.662, 8.064, 4.683], [-3.102, 5.384, 4.698], [-1.549, 8.061, 4.68], [-1.552, 2.699, 4.676], [0.005, 5.387, 4.691], [0.001, -0.004, 4.691], [1.547, 2.69, 4.672], [1.555, 0.905, 5.265], [-4.665, 6.272, 5.274], [-3.102, 8.95, 5.25], [-3.096, 3.588, 5.284], [-1.546, 6.276, 5.293], [3.094, 3.596, 5.239], [0.002, 3.593, 5.271], [3.081, 3.6, 7.122], [-3.106, 8.921, 7.148], [1.554, 0.905, 7.176], [0.018, 3.602, 7.172], [-3.079, 3.59, 7.195], [-4.68, 6.272, 7.185], [-1.545, 6.291, 7.217], [4.618, 2.67, 7.615], [-4.665, 8.065, 7.746], [-3.116, 5.383, 7.75], [-1.505, 2.682, 7.771], [0.025, 5.388, 7.783], [1.555, 2.709, 7.776], [-1.558, 8.076, 7.818], [4.582, 2.661, 9.44], [-3.133, 5.404, 9.638], [-4.724, 8.093, 9.668], [-1.448, 2.673, 9.68], [0.09, 5.462, 9.687], [1.534, 2.631, 9.702], [-1.575, 8.075, 9.8], [1.407, 0.826, 10.098], [-2.955, 3.597, 10.253], [-1.567, 6.237, 10.263], [-3.164, 9.004, 10.286], [-4.655, 6.313, 10.331], [3.115, 3.554, 10.349], [0.064, 3.677, 10.428], [-1.532, 4.717, 11.991], [-2.955, 10.556, 12.054], [1.701, 4.196, 12.234], [-4.168, 6.945, 12.505], [0.427, 6.682, 13.003], [2.242, 1.406, 13.074], [-6.24, 7.859, 14.654], [-0.101, 5.105, 14.663], [0.098, 2.282, 14.894], [-1.463, 7.682, 14.919], [-2.792, 4.529, 15.442], [-4.246, 9.942, 15.526], [2.045, 4.373, 15.629], [-4.138, 7.068, 15.621], [1.3, 2.892, 17.443], [-4.913, 5.566, 17.435], [-6.283, 8.11, 17.6], [-0.075, 5.413, 17.617], [-1.39, 2.284, 18.232], [-2.954, 7.656, 18.202], [3.443, 2.133, 18.398], [-2.766, 4.81, 18.396], [-5.107, 8.716, 20.148], [1.136, 6.017, 20.218], [-4.917, 5.846, 20.348], [1.323, 3.186, 20.404]]}}, {"contact_face": "(111)", "contact_strains_percent": [1.2, -5.5], "area_angstrom2": 58.5, "formula": "Al63Er20N63Si19", "electron_barrier_eV": 2.58, "hole_barrier_eV": 3.03, "interface_energy_J_per_m2": 1.81, "rough_electron_barrier_at_the_opposite_face_eV": 2.03, "k_mesh": [6, 4, 1], "largest_force_eV_per_angstrom": 0.044, "relaxation_settled": true, "thickest_mixed_layer_angstrom": 0.0, "contact_atoms": 39, "contact_atoms_over_3.6_angstrom_from_the_semiconductors": 24, "structure_from_the_learned_potential": {"lattice_angstrom": [[4.659, 2.69, 0.0], [-7.765, 8.069, 0.0], [-0.977, -2.738, 36.642]], "species": ["Er", "Er", "Si", "Si", "Er", "Er", "Si", "Si", "Er", "Er", "Si", "Si", "Al", "Al", "Al", "Al", "Al", "Al", "Al", "N", "N", "N", "N", "N", "N", "N", "Al", "Al", "Al", "Al", "Al", "Al", "Al", "N", "N", "N", "N", "N", "N", "N", "Al", "Al", "Al", "Al", "Al", "Al", "Al", "N", "N", "N", "N", "N", "N", "N", "Al", "Al", "Al", "Al", "Al", "Al", "Al", "N", "N", "N", "N", "N", "N", "N", "Al", "Al", "Al", "Al", "Al", "Al", "Al", "N", "N", "N", "N", "N", "N", "N", "Al", "Al", "Al", "Al", "Al", "Al", "Al", "N", "N", "N", "N", "N", "N", "N", "Al", "Al", "Al", "Al", "Al", "Al", "Al", "N", "N", "N", "N", "N", "N", "N", "Al", "Al", "Al", "Al", "Al", "Al", "Al", "N", "N", "N", "N", "N", "N", "N", "Al", "Al", "Al", "Al", "Al", "Al", "Al", "N", "N", "N", "N", "N", "N", "N", "Er", "Si", "Er", "Er", "Er", "Si", "Si", "Si", "Si", "Er", "Er", "Er", "Er", "Si", "Si", "Si", "Si", "Er", "Er", "Er", "Er", "Si", "Si", "Si", "Si", "Er", "Er"], "cartesian_positions_angstrom": [[0.622, 3.276, -15.457], [-3.246, 7.307, -15.401], [-2.05, 2.544, -15.367], [-5.953, 6.622, -15.27], [-1.854, 4.803, -13.289], [-5.628, 8.945, -13.276], [-2.933, 9.729, -13.289], [0.779, 5.551, -12.917], [3.209, 3.966, -12.847], [-5.066, 5.512, -12.776], [0.505, 3.176, -12.574], [-3.089, 7.458, -12.37], [-3.068, 10.711, -10.314], [0.018, 5.417, -10.284], [-3.097, 5.368, -10.264], [1.528, 2.725, -10.288], [-4.604, 8.001, -10.268], [-1.502, 2.825, -10.2], [-1.687, 7.985, -10.076], [3.149, 3.637, -9.854], [-6.177, 8.956, -9.786], [-4.729, 6.202, -9.701], [-3.1, 3.596, -9.627], [0.044, 3.652, -9.593], [-3.156, 8.995, -9.59], [-1.555, 6.214, -9.577], [3.122, 3.607, -7.793], [-6.198, 8.965, -7.79], [-4.675, 6.25, -7.733], [-3.111, 3.59, -7.716], [0.02, 3.611, -7.707], [-3.128, 8.978, -7.693], [-1.552, 6.243, -7.682], [1.589, 2.686, -7.224], [0.005, 0.03, -7.211], [-1.541, 2.688, -7.195], [-4.677, 8.051, -7.194], [-1.572, 8.06, -7.175], [-3.124, 5.376, -7.154], [0.012, 5.384, -7.126], [-4.669, 8.065, -5.264], [-3.112, 5.378, -5.244], [-1.557, 8.068, -5.253], [-1.548, 2.686, -5.264], [0.007, 5.379, -5.233], [0.001, 0.014, -5.271], [1.568, 2.686, -5.277], [1.552, 0.898, -4.699], [-4.665, 6.276, -4.689], [-3.114, 8.972, -4.71], [-3.096, 3.585, -4.684], [-1.556, 6.276, -4.687], [3.108, 3.586, -4.697], [0.01, 3.576, -4.701], [1.553, 0.897, -2.781], [-4.659, 6.276, -2.781], [-3.106, 8.966, -2.781], [-3.106, 3.586, -2.781], [-1.553, 6.276, -2.781], [3.106, 3.586, -2.781], [0.0, 3.586, -2.781], [-4.659, 8.069, -2.193], [-3.106, 5.38, -2.193], [-1.553, 8.069, -2.193], [-1.553, 2.69, -2.193], [0.0, 5.38, -2.193], [0.0, 0.0, -2.193], [1.553, 2.69, -2.193], [-4.659, 8.069, -0.294], [-3.106, 5.38, -0.294], [-1.553, 8.069, -0.294], [-1.553, 2.69, -0.294], [0.0, 5.38, -0.294], [0.0, 0.0, -0.294], [1.553, 2.69, -0.294], [1.553, 0.897, 0.294], [-4.659, 6.276, 0.294], [-3.106, 8.966, 0.294], [-3.106, 3.586, 0.294], [-1.553, 6.276, 0.294], [3.106, 3.586, 0.294], [0.0, 3.586, 0.294], [1.553, 0.897, 2.193], [-4.659, 6.276, 2.193], [-3.106, 8.966, 2.193], [-3.106, 3.586, 2.193], [-1.553, 6.276, 2.193], [3.106, 3.586, 2.193], [0.0, 3.586, 2.193], [-4.659, 8.069, 2.781], [-3.106, 5.38, 2.781], [-1.553, 8.069, 2.781], [-1.553, 2.69, 2.781], [0.0, 5.38, 2.781], [0.0, 0.0, 2.781], [1.553, 2.69, 2.781], [-4.657, 8.067, 4.669], [-3.1, 5.376, 4.678], [-1.549, 8.07, 4.666], [-1.557, 2.69, 4.679], [0.006, 5.38, 4.681], [-0.005, 0.001, 4.676], [1.551, 2.693, 4.674], [1.555, 0.896, 5.264], [-4.656, 6.272, 5.276], [-3.102, 8.959, 5.274], [-3.105, 3.588, 5.3], [-1.549, 6.282, 5.276], [3.1, 3.588, 5.287], [-0.005, 3.584, 5.283], [1.551, 0.897, 7.139], [-3.097, 8.952, 7.154], [-1.539, 6.292, 7.158], [-4.646, 6.272, 7.158], [-0.022, 3.573, 7.174], [3.09, 3.597, 7.183], [-3.099, 3.59, 7.206], [-3.102, 10.747, 7.732], [-0.016, 5.371, 7.77], [-4.665, 8.062, 7.759], [-3.08, 5.412, 7.779], [1.535, 2.674, 7.777], [-1.534, 8.082, 7.809], [-1.559, 2.687, 7.822], [-3.14, 10.698, 9.578], [-4.647, 8.036, 9.622], [-0.0, 5.346, 9.639], [-3.012, 5.421, 9.658], [1.523, 2.705, 9.654], [-1.526, 8.14, 9.7], [-1.595, 2.694, 9.76], [-3.173, 3.643, 10.227], [3.105, 3.536, 10.238], [-6.239, 8.914, 10.238], [-3.145, 8.946, 10.292], [-0.007, 3.582, 10.35], [-4.563, 6.276, 10.396], [-1.496, 6.356, 10.425], [0.132, 7.035, 11.995], [-6.035, 8.924, 12.052], [-3.397, 7.567, 12.305], [3.656, 2.916, 12.348], [0.252, 3.523, 12.663], [-6.171, 6.819, 13.144], [-2.349, 2.735, 13.254], [0.644, 5.728, 14.843], [-3.154, 9.78, 14.865], [-5.849, 9.094, 15.027], [-2.022, 5.017, 15.072], [-1.464, 1.537, 15.705], [-5.303, 5.586, 15.598], [-3.34, 7.575, 15.803], [0.488, 3.537, 15.862], [-4.948, 7.932, 17.598], [-1.097, 3.891, 17.658], [0.876, 5.87, 17.833], [-2.972, 9.904, 17.816], [1.43, 2.389, 18.398], [-2.448, 6.426, 18.411], [-5.131, 5.71, 18.601], [-1.259, 1.682, 18.621], [-2.071, 8.765, 20.395], [1.8, 4.72, 20.399], [-0.878, 3.995, 20.686], [-4.759, 8.046, 20.593]]}, "structure_relaxed_in_r2scan": {"lattice_angstrom": [[4.659, 2.69, 0.0], [-7.765, 8.069, 0.0], [-1.014, -2.768, 36.39]], "species": ["Er", "Er", "Si", "Si", "Er", "Er", "Si", "Si", "Er", "Er", "Si", "Si", "Al", "Al", "Al", "Al", "Al", "Al", "Al", "N", "N", "N", "N", "N", "N", "N", "Al", "Al", "Al", "Al", "Al", "Al", "Al", "N", "N", "N", "N", "N", "N", "N", "Al", "Al", "Al", "Al", "Al", "Al", "Al", "N", "N", "N", "N", "N", "N", "N", "Al", "Al", "Al", "Al", "Al", "Al", "Al", "N", "N", "N", "N", "N", "N", "N", "Al", "Al", "Al", "Al", "Al", "Al", "Al", "N", "N", "N", "N", "N", "N", "N", "Al", "Al", "Al", "Al", "Al", "Al", "Al", "N", "N", "N", "N", "N", "N", "N", "Al", "Al", "Al", "Al", "Al", "Al", "Al", "N", "N", "N", "N", "N", "N", "N", "Al", "Al", "Al", "Al", "Al", "Al", "Al", "N", "N", "N", "N", "N", "N", "N", "Al", "Al", "Al", "Al", "Al", "Al", "Al", "N", "N", "N", "N", "N", "N", "N", "Er", "Si", "Er", "Er", "Er", "Si", "Si", "Si", "Si", "Er", "Er", "Er", "Er", "Si", "Si", "Si", "Si", "Er", "Er", "Er", "Er", "Si", "Si", "Si", "Si", "Er", "Er"], "cartesian_positions_angstrom": [[0.585, 3.27, -15.384], [-3.266, 7.3, -15.335], [-2.074, 2.514, -15.278], [-5.955, 6.59, -15.207], [-1.831, 4.771, -13.204], [-5.62, 8.939, -13.269], [-2.923, 9.724, -13.228], [0.796, 5.562, -12.905], [3.251, 3.975, -12.814], [-5.016, 5.541, -12.756], [0.588, 3.14, -12.591], [-3.023, 7.438, -12.414], [-3.066, 10.716, -10.363], [0.002, 5.4, -10.284], [-3.095, 5.35, -10.312], [1.534, 2.711, -10.296], [-4.611, 8.024, -10.311], [-1.523, 2.844, -10.27], [-1.694, 7.989, -10.122], [3.148, 3.648, -9.836], [-6.181, 8.953, -9.749], [-4.728, 6.212, -9.726], [-3.119, 3.588, -9.616], [0.037, 3.632, -9.588], [-3.153, 8.998, -9.594], [-1.57, 6.225, -9.579], [3.125, 3.612, -7.835], [-6.2, 8.962, -7.811], [-4.674, 6.252, -7.776], [-3.115, 3.586, -7.736], [0.016, 3.604, -7.725], [-3.126, 8.982, -7.72], [-1.558, 6.249, -7.704], [1.591, 2.688, -7.213], [0.001, 0.03, -7.196], [-1.546, 2.688, -7.178], [-4.673, 8.05, -7.187], [-1.568, 8.066, -7.167], [-3.129, 5.378, -7.149], [0.003, 5.382, -7.121], [-4.668, 8.064, -5.277], [-3.116, 5.379, -5.256], [-1.557, 8.071, -5.264], [-1.55, 2.684, -5.272], [0.004, 5.379, -5.242], [-0.002, 0.015, -5.283], [1.569, 2.688, -5.29], [1.553, 0.899, -4.69], [-4.666, 6.277, -4.677], [-3.114, 8.973, -4.697], [-3.098, 3.586, -4.674], [-1.558, 6.278, -4.677], [3.107, 3.587, -4.683], [0.009, 3.577, -4.688], [1.553, 0.897, -2.781], [-4.659, 6.276, -2.781], [-3.106, 8.966, -2.781], [-3.106, 3.586, -2.781], [-1.553, 6.276, -2.781], [3.106, 3.586, -2.781], [0.0, 3.586, -2.781], [-4.659, 8.069, -2.193], [-3.106, 5.38, -2.193], [-1.553, 8.069, -2.193], [-1.553, 2.69, -2.193], [0.0, 5.38, -2.193], [0.0, 0.0, -2.193], [1.553, 2.69, -2.193], [-4.659, 8.069, -0.294], [-3.106, 5.38, -0.294], [-1.553, 8.069, -0.294], [-1.553, 2.69, -0.294], [0.0, 5.38, -0.294], [0.0, 0.0, -0.294], [1.553, 2.69, -0.294], [1.553, 0.897, 0.294], [-4.659, 6.276, 0.294], [-3.106, 8.966, 0.294], [-3.106, 3.586, 0.294], [-1.553, 6.276, 0.294], [3.106, 3.586, 0.294], [0.0, 3.586, 0.294], [1.553, 0.897, 2.193], [-4.659, 6.276, 2.193], [-3.106, 8.966, 2.193], [-3.106, 3.586, 2.193], [-1.553, 6.276, 2.193], [3.106, 3.586, 2.193], [0.0, 3.586, 2.193], [-4.659, 8.069, 2.781], [-3.106, 5.38, 2.781], [-1.553, 8.069, 2.781], [-1.553, 2.69, 2.781], [0.0, 5.38, 2.781], [0.0, 0.0, 2.781], [1.553, 2.69, 2.781], [-4.655, 8.067, 4.678], [-3.098, 5.376, 4.686], [-1.548, 8.07, 4.674], [-1.557, 2.691, 4.689], [0.008, 5.38, 4.691], [-0.004, 0.001, 4.686], [1.552, 2.694, 4.683], [1.557, 0.897, 5.255], [-4.654, 6.273, 5.261], [-3.1, 8.96, 5.263], [-3.103, 3.59, 5.292], [-1.546, 6.284, 5.265], [3.103, 3.589, 5.277], [-0.003, 3.584, 5.273], [1.553, 0.896, 7.147], [-3.092, 8.953, 7.162], [-1.535, 6.293, 7.163], [-4.64, 6.272, 7.157], [-0.018, 3.573, 7.18], [3.094, 3.598, 7.191], [-3.095, 3.592, 7.22], [-3.102, 10.748, 7.713], [-0.011, 5.37, 7.75], [-4.661, 8.061, 7.73], [-3.077, 5.414, 7.758], [1.541, 2.677, 7.756], [-1.526, 8.084, 7.779], [-1.555, 2.688, 7.805], [-3.137, 10.697, 9.583], [-4.64, 8.034, 9.612], [0.002, 5.35, 9.641], [-3.009, 5.428, 9.663], [1.528, 2.703, 9.657], [-1.525, 8.133, 9.696], [-1.596, 2.698, 9.774], [-3.173, 3.651, 10.194], [3.11, 3.538, 10.217], [-6.228, 8.913, 10.188], [-3.142, 8.937, 10.239], [-0.001, 3.583, 10.322], [-4.558, 6.279, 10.362], [-1.488, 6.357, 10.374], [0.108, 7.042, 11.986], [-6.054, 8.96, 12.016], [-3.456, 7.594, 12.324], [3.612, 2.965, 12.348], [0.247, 3.515, 12.638], [-6.207, 6.825, 13.069], [-2.379, 2.766, 13.163], [0.596, 5.771, 14.752], [-3.204, 9.8, 14.793], [-5.896, 9.115, 14.938], [-2.057, 5.014, 14.997], [-1.514, 1.546, 15.602], [-5.351, 5.596, 15.492], [-3.38, 7.551, 15.654], [0.459, 3.508, 15.72], [-4.996, 7.954, 17.478], [-1.14, 3.887, 17.523], [0.839, 5.844, 17.695], [-3.005, 9.886, 17.679], [1.382, 2.381, 18.257], [-2.488, 6.417, 18.251], [-5.165, 5.687, 18.436], [-1.297, 1.643, 18.466], [-2.118, 8.762, 20.215], [1.736, 4.716, 20.265], [-0.915, 3.95, 20.524], [-4.79, 8.004, 20.436]]}}, {"contact_face": "(001)", "contact_strains_percent": [0.4, -5.2], "area_angstrom2": 41.8, "formula": "Al45Er14N45Si13", "electron_barrier_eV": 2.46, "hole_barrier_eV": 3.15, "interface_energy_J_per_m2": 1.94, "rough_electron_barrier_at_the_opposite_face_eV": 2.08, "k_mesh": [6, 4, 1], "largest_force_eV_per_angstrom": 0.054, "relaxation_settled": true, "thickest_mixed_layer_angstrom": 0.0, "contact_atoms": 27, "contact_atoms_over_3.6_angstrom_from_the_semiconductors": 20, "structure_from_the_learned_potential": {"lattice_angstrom": [[4.659, 2.69, 0.0], [-6.212, 5.38, 0.0], [-1.627, 0.806, 37.123]], "species": ["Er", "Er", "Si", "Si", "Er", "Si", "Er", "Si", "Si", "Al", "Al", "Al", "Al", "Al", "N", "N", "N", "N", "N", "Al", "Al", "Al", "Al", "Al", "N", "N", "N", "N", "N", "Al", "Al", "Al", "Al", "Al", "N", "N", "N", "N", "N", "Al", "Al", "Al", "Al", "Al", "N", "N", "N", "N", "N", "Al", "Al", "Al", "Al", "Al", "N", "N", "N", "N", "N", "Al", "Al", "Al", "Al", "Al", "N", "N", "N", "N", "N", "Al", "Al", "Al", "Al", "Al", "N", "N", "N", "N", "N", "Al", "Al", "Al", "Al", "Al", "N", "N", "N", "N", "N", "Al", "Al", "Al", "Al", "Al", "N", "N", "N", "N", "N", "Er", "Er", "Si", "Si", "Er", "Er", "Er", "Er", "Si", "Si", "Er", "Er", "Si", "Si", "Er", "Er", "Si", "Si"], "cartesian_positions_angstrom": [[-4.121, 4.337, -15.127], [-0.975, 1.579, -15.096], [1.938, 2.015, -15.058], [-1.164, 4.677, -15.079], [0.76, 3.925, -13.056], [-2.026, 3.409, -13.085], [-2.287, 6.495, -13.019], [0.8, 0.903, -12.821], [-4.086, 4.318, -12.254], [-1.593, 2.71, -10.345], [0.028, 0.037, -10.301], [1.591, 2.613, -10.244], [0.021, 5.472, -10.221], [-3.172, 5.318, -10.109], [0.015, 3.603, -9.848], [3.114, 3.608, -9.73], [-1.603, 6.287, -9.711], [1.538, 0.89, -9.562], [-3.062, 3.546, -9.541], [0.004, 3.59, -7.788], [3.114, 3.594, -7.77], [-1.569, 6.284, -7.738], [1.541, 0.899, -7.68], [-3.086, 3.569, -7.669], [-0.016, 5.37, -7.2], [1.553, 2.715, -7.201], [-1.514, 2.68, -7.178], [4.642, 2.684, -7.172], [-3.104, 5.379, -7.161], [-3.103, 5.381, -5.248], [-1.536, 2.684, -5.257], [-0.006, 5.372, -5.262], [-0.008, -0.002, -5.254], [1.553, 2.703, -5.266], [1.55, 0.902, -4.704], [-3.104, 3.579, -4.708], [-1.55, 6.275, -4.689], [3.104, 3.585, -4.689], [0.003, 3.588, -4.689], [1.553, 0.897, -2.781], [-3.106, 3.586, -2.781], [-1.553, 6.276, -2.781], [3.106, 3.586, -2.781], [0.0, 3.586, -2.781], [-3.106, 5.38, -2.193], [-1.553, 2.69, -2.193], [0.0, 5.38, -2.193], [0.0, 0.0, -2.193], [1.553, 2.69, -2.193], [-3.106, 5.38, -0.294], [-1.553, 2.69, -0.294], [0.0, 5.38, -0.294], [0.0, 0.0, -0.294], [1.553, 2.69, -0.294], [1.553, 0.897, 0.294], [-3.106, 3.586, 0.294], [-1.553, 6.276, 0.294], [3.106, 3.586, 0.294], [0.0, 3.586, 0.294], [1.553, 0.897, 2.193], [-3.106, 3.586, 2.193], [-1.553, 6.276, 2.193], [3.106, 3.586, 2.193], [0.0, 3.586, 2.193], [-3.106, 5.38, 2.781], [-1.553, 2.69, 2.781], [0.0, 5.38, 2.781], [0.0, 0.0, 2.781], [1.553, 2.69, 2.781], [-3.103, 5.38, 4.677], [-1.552, 2.688, 4.672], [-0.0, 5.384, 4.673], [0.003, -0.003, 4.669], [1.552, 2.689, 4.681], [1.551, 0.889, 5.281], [-3.104, 3.586, 5.279], [-1.552, 6.278, 5.29], [3.113, 3.582, 5.274], [-0.006, 3.594, 5.275], [-0.019, 3.602, 7.158], [3.12, 3.571, 7.159], [-3.094, 3.587, 7.163], [-4.668, 6.263, 7.168], [-1.548, 6.288, 7.182], [1.537, 2.694, 7.712], [-1.553, 2.667, 7.769], [-3.1, 5.383, 7.781], [0.012, 5.402, 7.794], [-1.549, 8.062, 7.832], [1.47, 2.736, 9.549], [-3.119, 5.383, 9.65], [-1.552, 2.594, 9.652], [0.09, 5.442, 9.674], [-6.2, 5.371, 9.758], [-0.039, 3.616, 10.252], [1.561, 0.952, 10.286], [3.044, 3.494, 10.31], [-3.007, 3.615, 10.338], [-1.563, 6.244, 10.425], [-1.379, 4.428, 11.901], [2.478, 2.001, 12.029], [0.199, 2.676, 14.041], [-2.838, 5.46, 14.189], [-5.674, 5.06, 14.251], [-2.722, 2.387, 14.307], [-0.816, 4.664, 16.133], [2.281, 2.003, 16.121], [-3.758, 4.305, 16.181], [-0.634, 1.604, 16.097], [-5.725, 5.136, 18.109], [-2.602, 2.433, 18.078], [-2.789, 5.497, 18.121], [0.321, 2.802, 18.099], [-0.803, 4.678, 20.077], [2.288, 2.002, 20.081], [-3.736, 4.303, 20.063], [-0.633, 1.647, 20.061]]}, "structure_relaxed_in_r2scan": {"lattice_angstrom": [[4.659, 2.69, 0.0], [-6.212, 5.38, 0.0], [-1.595, 0.809, 36.853]], "species": ["Er", "Er", "Si", "Si", "Er", "Si", "Er", "Si", "Si", "Al", "Al", "Al", "Al", "Al", "N", "N", "N", "N", "N", "Al", "Al", "Al", "Al", "Al", "N", "N", "N", "N", "N", "Al", "Al", "Al", "Al", "Al", "N", "N", "N", "N", "N", "Al", "Al", "Al", "Al", "Al", "N", "N", "N", "N", "N", "Al", "Al", "Al", "Al", "Al", "N", "N", "N", "N", "N", "Al", "Al", "Al", "Al", "Al", "N", "N", "N", "N", "N", "Al", "Al", "Al", "Al", "Al", "N", "N", "N", "N", "N", "Al", "Al", "Al", "Al", "Al", "N", "N", "N", "N", "N", "Al", "Al", "Al", "Al", "Al", "N", "N", "N", "N", "N", "Er", "Er", "Si", "Si", "Er", "Er", "Er", "Er", "Si", "Si", "Er", "Er", "Si", "Si", "Er", "Er", "Si", "Si"], "cartesian_positions_angstrom": [[-4.132, 4.404, -15.082], [-1.029, 1.659, -15.037], [1.932, 2.089, -15.005], [-1.176, 4.781, -15.069], [0.715, 3.973, -13.084], [-2.057, 3.46, -13.008], [-2.324, 6.516, -13.054], [0.778, 0.92, -12.962], [-4.177, 4.337, -12.278], [-1.614, 2.701, -10.363], [0.038, 0.009, -10.326], [1.604, 2.627, -10.314], [0.02, 5.456, -10.244], [-3.164, 5.324, -10.166], [0.008, 3.587, -9.818], [3.127, 3.598, -9.728], [-1.59, 6.268, -9.675], [1.535, 0.9, -9.593], [-3.073, 3.558, -9.544], [0.004, 3.582, -7.822], [3.117, 3.591, -7.798], [-1.566, 6.276, -7.756], [1.542, 0.9, -7.724], [-3.089, 3.572, -7.694], [-0.011, 5.364, -7.185], [1.555, 2.711, -7.193], [-1.518, 2.68, -7.171], [4.648, 2.684, -7.166], [-3.11, 5.381, -7.148], [-3.106, 5.382, -5.257], [-1.537, 2.684, -5.27], [-0.005, 5.369, -5.274], [-0.005, -0.002, -5.267], [1.553, 2.7, -5.281], [1.55, 0.903, -4.687], [-3.104, 3.579, -4.692], [-1.55, 6.275, -4.679], [3.105, 3.585, -4.679], [0.004, 3.586, -4.677], [1.553, 0.897, -2.781], [-3.106, 3.586, -2.781], [-1.553, 6.276, -2.781], [3.106, 3.586, -2.781], [0.0, 3.586, -2.781], [-3.106, 5.38, -2.193], [-1.553, 2.69, -2.193], [0.0, 5.38, -2.193], [0.0, 0.0, -2.193], [1.553, 2.69, -2.193], [-3.106, 5.38, -0.294], [-1.553, 2.69, -0.294], [0.0, 5.38, -0.294], [0.0, 0.0, -0.294], [1.553, 2.69, -0.294], [1.553, 0.897, 0.294], [-3.106, 3.586, 0.294], [-1.553, 6.276, 0.294], [3.106, 3.586, 0.294], [0.0, 3.586, 0.294], [1.553, 0.897, 2.193], [-3.106, 3.586, 2.193], [-1.553, 6.276, 2.193], [3.106, 3.586, 2.193], [0.0, 3.586, 2.193], [-3.106, 5.38, 2.781], [-1.553, 2.69, 2.781], [0.0, 5.38, 2.781], [0.0, 0.0, 2.781], [1.553, 2.69, 2.781], [-3.103, 5.379, 4.686], [-1.551, 2.686, 4.682], [0.001, 5.382, 4.682], [0.003, -0.005, 4.678], [1.552, 2.688, 4.69], [1.551, 0.888, 5.271], [-3.102, 3.584, 5.27], [-1.55, 6.276, 5.279], [3.114, 3.58, 5.266], [-0.005, 3.592, 5.266], [-0.016, 3.599, 7.167], [3.123, 3.567, 7.169], [-3.091, 3.584, 7.171], [-4.669, 6.26, 7.175], [-1.546, 6.286, 7.187], [1.54, 2.69, 7.694], [-1.55, 2.664, 7.75], [-3.1, 5.381, 7.754], [0.013, 5.398, 7.769], [-1.547, 8.058, 7.812], [1.474, 2.729, 9.552], [-3.124, 5.39, 9.646], [-1.546, 2.588, 9.658], [0.09, 5.436, 9.671], [-6.205, 5.364, 9.775], [-0.036, 3.616, 10.223], [1.556, 0.95, 10.26], [3.044, 3.492, 10.288], [-3.008, 3.612, 10.299], [-1.551, 6.231, 10.372], [-1.425, 4.445, 11.862], [2.393, 2.032, 12.053], [0.144, 2.68, 13.906], [-2.889, 5.474, 14.053], [-5.722, 5.099, 14.172], [-2.762, 2.406, 14.23], [-0.871, 4.678, 15.97], [2.222, 2.014, 15.964], [-3.819, 4.288, 16.058], [-0.7, 1.607, 15.975], [-5.74, 5.193, 17.928], [-2.616, 2.491, 17.916], [-2.78, 5.578, 17.95], [0.326, 2.886, 17.94], [-0.814, 4.733, 19.884], [2.29, 2.076, 19.852], [-3.746, 4.372, 19.866], [-0.653, 1.703, 19.868]]}}], "notes_on_the_results": {"notes": ["the search could add or remove atoms at the chemical potentials given, as if from a reservoir, and the interface energy includes what that gained; had the two crystals been their only source, with pure elements left over, the same cells would give 2.17 J/m², or less if those elements reacted in turn"]}, "run_times": ["structure search with the learned potential PET-MAD, 5 runs (117 to 191 atoms): 606 to 744 s each on 16 vCPUs (AMD EPYC, Intel Xeon).", "r²SCAN relaxation in our DFT code, 4 runs (117 to 191 atoms): 101 to 318 s each on 16 vCPUs (AMD EPYC).", "r²SCAN single point in our DFT code (191 atoms): 949 s on 16 vCPUs (Intel Xeon).", "r²SCAN single point in our DFT code, 3 runs (117 to 165 atoms): 90 to 158 s each on 16 vCPUs (AMD EPYC)."]}